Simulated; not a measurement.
{"formula": "Na3BrCl2", "space_group": "P-3m1", "property": "relaxed structure and formation energy", "method": {"name": "r²SCAN", "program": "dft", "known_error": "On oxides and halides in our tests, it missed measured formation enthalpies by 0.07 eV per atom and volumes by 1% on average. Its competing phases and elements may have used any of our builds. Put on one zero, their energies agreed within 0.13 meV per atom in nine of ten, but about one magnetic run in fifty ended in another state."}, "notes": ["A learned potential took the relaxation's first steps, and DFT finished it. No distortion of lower symmetry was looked for, except any that an order of spins or orbitals brings, so the crystal may be unstable against one.", "The hull is built from a list of measured and predicted phases of these elements, in the same method. Most of those were relaxed by a learned potential and then loosely by DFT, which in a few left the potential's cell as it was.", "A label such as Na1 counts that element's sites, in the structure's order.", "The formation energy is relative to bcc Na, solid Br₂ and Cl₂ molecules.", "The relaxed crystal is itself among the listed phases, one from the Materials Project.", "The gap of a halide in r²SCAN is typically 25 to 35% too narrow, by our tests."], "caution": "Some of these results are doubtful; see the notes after them.", "values": {"formation_energy_eV_per_atom": -1.995, "energy_above_hull_meV_per_atom": 6, "cohesive_energy_eV_per_atom": 3.19, "band_gap_eV": 5.06, "gap_is_direct": true, "least_direct_gap_eV": 5.06, "density_g_per_cm3": 2.6, "volume_Å3_per_atom": 23.43, "magnetic_order": "none", "dimensions_of_bonding": 3, "is_polar": false, "nearest_neighbours_Å": {"Na–Cl": 2.83, "Na–Br": 2.93}, "neighbours": {"Na1": "6 Cl at 2.83 Å [NaCl₆ octahedron]", "Na2": "3 Cl at 2.83 Å and 3 Br at 2.93 Å [NaCl₃Br₃ octahedron]", "Br": "6 Na at 2.93 Å", "Cl": "6 Na at 2.83 Å"}, "shortest_distances_of_other_pairs_Å": {"Na–Na": 3.95}, "lowest_mixture_of_other_formulas": [{"formula": "NaCl", "space_group": "Fm-3m", "share_of_atoms": 0.667, "formation_energy_eV_per_atom": -2.098, "structure_is_from": "the Materials Project"}, {"formula": "NaBr", "space_group": "Fm-3m", "share_of_atoms": 0.333, "formation_energy_eV_per_atom": -1.807, "structure_is_from": "the Materials Project"}], "energy_above_that_mixture_meV_per_atom": 6}, "structure": {"cell": {"a": 4.047, "c": 9.911}, "sites": [["Na", "1a", 0, 0, 0], ["Na", "2d", "1/3", "2/3", 0.3216], ["Br", "1b", 0, 0, 0.5], ["Cl", "2d", "1/3", "2/3", 0.8393]], "relaxed_in": "r²SCAN", "before_relaxation": {"source": "a calculated one from the Materials Project", "space_group": "P-3m1", "cell": {"a": 4.029, "c": 9.874}, "sites": [["Na", "1a", 0, 0, 0], ["Na", "2d", "1/3", "2/3", 0.3219], ["Br", "1b", 0, 0, 0.5], ["Cl", "2d", "1/3", "2/3", 0.8389]]}}, "notes_on_the_results": {"notes": ["Through its 6 Cl, Na1 shares edges with 12 Na, and corners with 6 Na (Na–Cl–Na 180°). Through its 3 Br and 3 Cl, Na2 shares edges with 12 Na, and corners with 6 Na (Na–Cl/Br–Na 180°).", "Learned potentials relaxed some other structures of this formula and put them higher, and DFT didn't calculate them, so one may still be lower. The nearest is in space group I4/mmm, and is estimated to lie about 5 meV per atom higher.", "No moments survive from a start with parallel spins.", "The band gap is direct, at Γ."]}, "run_times": {"relaxation_and_ground_state": ["r²SCAN single point, 2 runs (6 atoms): 3 s (72 k-points, spin-polarised) and 3 s (243 k-points) on 4 vCPUs (Intel Xeon 6975P-C).", "r²SCAN relaxation (6 atoms, 72 k-points, 4 steps): 4 s on 4 vCPUs (AMD EPYC 9R45).", "r²SCAN single point with band energies, 2 runs (6 atoms, 72 k-points): 3 s (bands at 8 k-points) and 8 s (bands at 68 k-points) on 4 vCPUs.", "Together these used 84 vCPU-seconds."]}}